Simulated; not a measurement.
{"formula": "C12H15Cl2CoN4O", "space_group": "P-1", "property": "electric field gradients and quadrupole couplings", "method": {"name": "r²SCAN+rVV10", "program": "dft", "known_error": "In our tests on 74 crystals, 83 quadrupole couplings of various elements lay typically 10% from the measured ones, and within 25% four times in five, though small ones can be far off."}, "notes": ["The gradients are for atoms at rest. Vzz is the tensor's principal value of largest size. A coupling is the size of eQVzz/h, for the isotope's tabulated quadrupole moment Q (Stone, IAEA, INDC(NDS)-0833, 2021). A site's number counts its element's sites in the structure's order.", "Our tests had no ²H, and no ¹⁴N in a molecule. Where water or a CH₃, NH₃ or NH₄ group turns, a measured coupling is an average, and can be far smaller.", "The remaining notes are on the crystal's structure and ground state.", "In a crystal of molecules, the gap in r²SCAN+rVV10 was typically 35 to 45% narrower than by G₀W₀ in our tests."], "caution": "Some of these results are doubtful; see the notes after them.", "values": {"sites": {"Co": {"Vzz_1e21_V_per_m2": 4.72, "asymmetry": 0.67, "isotope": "59Co", "quadrupole_coupling_size_MHz": 47.9, "highest_NQR_line_MHz": 9.78}, "C1": {"Vzz_1e21_V_per_m2": -3.11, "asymmetry": 0.94}, "C2": {"Vzz_1e21_V_per_m2": 2.87, "asymmetry": 0.46}, "C3": {"Vzz_1e21_V_per_m2": 2.7, "asymmetry": 0.97}, "C4": {"Vzz_1e21_V_per_m2": 3.07, "asymmetry": 0.06}, "C5": {"Vzz_1e21_V_per_m2": 2.89, "asymmetry": 0.19}, "C6": {"Vzz_1e21_V_per_m2": 4.15, "asymmetry": 0.04}, "C7": {"Vzz_1e21_V_per_m2": 2.97, "asymmetry": 0.44}, "C8": {"Vzz_1e21_V_per_m2": 2.81, "asymmetry": 0.95}, "C9": {"Vzz_1e21_V_per_m2": 4.1, "asymmetry": 0.09}, "C10": {"Vzz_1e21_V_per_m2": -2.56, "asymmetry": 0.71}, "C11": {"Vzz_1e21_V_per_m2": 3.21, "asymmetry": 0.16}, "C12": {"Vzz_1e21_V_per_m2": 3.41, "asymmetry": 0.23}, "O": {"Vzz_1e21_V_per_m2": -14.0, "asymmetry": 0.85, "isotope": "17O", "quadrupole_coupling_size_MHz": 8.64, "highest_NQR_line_MHz": 2.34}, "N1": {"Vzz_1e21_V_per_m2": -4.95, "asymmetry": 0.0, "isotope": "14N", "quadrupole_coupling_size_MHz": 2.45, "highest_NQR_line_MHz": 1.84}, "N2": {"Vzz_1e21_V_per_m2": 3.62, "asymmetry": 0.69, "isotope": "14N", "quadrupole_coupling_size_MHz": 1.79, "highest_NQR_line_MHz": 1.65}, "N3": {"Vzz_1e21_V_per_m2": 4.93, "asymmetry": 0.58, "isotope": "14N", "quadrupole_coupling_size_MHz": 2.44, "highest_NQR_line_MHz": 2.18}, "N4": {"Vzz_1e21_V_per_m2": -4.52, "asymmetry": 0.07, "isotope": "14N", "quadrupole_coupling_size_MHz": 2.23, "highest_NQR_line_MHz": 1.72}, "H1": {"Vzz_1e21_V_per_m2": 2.77, "asymmetry": 0.06, "isotope": "2H", "quadrupole_coupling_size_MHz": 0.192, "highest_NQR_line_MHz": 0.147}, "H2": {"Vzz_1e21_V_per_m2": 2.68, "asymmetry": 0.07, "isotope": "2H", "quadrupole_coupling_size_MHz": 0.185, "highest_NQR_line_MHz": 0.142}, "H3": {"Vzz_1e21_V_per_m2": 2.96, "asymmetry": 0.07, "isotope": "2H", "quadrupole_coupling_size_MHz": 0.204, "highest_NQR_line_MHz": 0.157}, "H4": {"Vzz_1e21_V_per_m2": 2.79, "asymmetry": 0.08, "isotope": "2H", "quadrupole_coupling_size_MHz": 0.193, "highest_NQR_line_MHz": 0.149}, "H5": {"Vzz_1e21_V_per_m2": 2.48, "asymmetry": 0.06, "isotope": "2H", "quadrupole_coupling_size_MHz": 0.172, "highest_NQR_line_MHz": 0.131}, "H6": {"Vzz_1e21_V_per_m2": 2.85, "asymmetry": 0.04, "isotope": "2H", "quadrupole_coupling_size_MHz": 0.197, "highest_NQR_line_MHz": 0.15}, "H7": {"Vzz_1e21_V_per_m2": 2.75, "asymmetry": 0.08, "isotope": "2H", "quadrupole_coupling_size_MHz": 0.19, "highest_NQR_line_MHz": 0.146}, "H8": {"Vzz_1e21_V_per_m2": 2.79, "asymmetry": 0.03, "isotope": "2H", "quadrupole_coupling_size_MHz": 0.193, "highest_NQR_line_MHz": 0.146}, "H9": {"Vzz_1e21_V_per_m2": 2.84, "asymmetry": 0.07, "isotope": "2H", "quadrupole_coupling_size_MHz": 0.197, "highest_NQR_line_MHz": 0.151}, "H10": {"Vzz_1e21_V_per_m2": 2.76, "asymmetry": 0.03, "isotope": "2H", "quadrupole_coupling_size_MHz": 0.191, "highest_NQR_line_MHz": 0.145}, "H11": {"Vzz_1e21_V_per_m2": 2.57, "asymmetry": 0.06, "isotope": "2H", "quadrupole_coupling_size_MHz": 0.178, "highest_NQR_line_MHz": 0.136}, "H12": {"Vzz_1e21_V_per_m2": 2.79, "asymmetry": 0.05, "isotope": "2H", "quadrupole_coupling_size_MHz": 0.193, "highest_NQR_line_MHz": 0.147}, "H13": {"Vzz_1e21_V_per_m2": 2.73, "asymmetry": 0.04, "isotope": "2H", "quadrupole_coupling_size_MHz": 0.189, "highest_NQR_line_MHz": 0.143}, "H14": {"Vzz_1e21_V_per_m2": 3.73, "asymmetry": 0.12, "isotope": "2H", "quadrupole_coupling_size_MHz": 0.258, "highest_NQR_line_MHz": 0.201}, "H15": {"Vzz_1e21_V_per_m2": 3.73, "asymmetry": 0.12, "isotope": "2H", "quadrupole_coupling_size_MHz": 0.258, "highest_NQR_line_MHz": 0.201}, "Cl1": {"Vzz_1e21_V_per_m2": 15.8, "asymmetry": 0.2, "Vzz_axis": "towards a neighbouring Co", "isotope": "35Cl", "quadrupole_coupling_size_MHz": 31.2, "highest_NQR_line_MHz": 15.7}, "Cl2": {"Vzz_1e21_V_per_m2": 3.02, "asymmetry": 0.42, "Vzz_axis": "at 17° to the line to its nearest atom, an H", "isotope": "35Cl", "quadrupole_coupling_size_MHz": 5.96, "highest_NQR_line_MHz": 3.07}}}, "structure": {"cell": {"a": 8.462, "b": 8.938, "c": 10.362, "alpha": 70.58, "beta": 74.73, "gamma": 74.41}, "sites": [["Co", "2i", 0.0585, 0.3429, 0.0897], ["C", "2i", 0.0635, 0.963, 0.7492], ["C", "2i", 0.0833, 0.6034, 0.6484], ["C", "2i", 0.1149, 0.764, 0.6374], ["C", "2i", 0.1586, 0.0563, 0.6375], ["C", "2i", 0.2132, 0.8508, 0.5223], ["C", "2i", 0.2379, 0.9976, 0.5233], ["C", "2i", 0.2994, 0.4916, 0.9108], ["C", "2i", 0.3617, 0.0976, 0.1581], ["C", "2i", 0.3639, 0.8593, 0.9592], ["C", "2i", 0.3923, 0.3389, 0.9859], ["C", "2i", 0.4352, 0.7095, 0.0385], ["C", "2i", 0.4664, 0.9579, 0.86], ["O", "2i", 0.4593, 0.3325, 0.6636], ["N", "2i", 0.0448, 0.8179, 0.7507], ["N", "2i", 0.0574, 0.4335, 0.235], ["N", "2i", 0.1412, 0.5117, 0.9482], ["N", "2i", 0.2926, 0.2427, 0.0846], ["H", "2i", 0.003, 0.001, 0.8421], ["H", "2i", 0.0562, 0.6031, 0.5509], ["H", "2i", 0.0425, 0.5568, 0.1936], ["H", "2i", 0.1685, 0.3932, 0.2711], ["H", "2i", 0.1943, 0.5087, 0.669], ["H", "2i", 0.1734, 0.1714, 0.6413], ["H", "2i", 0.2737, 0.7998, 0.4359], ["H", "2i", 0.2294, 0.8994, 0.9763], ["H", "2i", 0.2763, 0.0239, 0.2321], ["H", "2i", 0.3175, 0.0675, 0.4375], ["H", "2i", 0.3656, 0.5784, 0.8274], ["H", "2i", 0.3609, 0.6302, 0.1203], ["H", "2i", 0.417, 0.0784, 0.7995], ["H", "2i", 0.4356, 0.3449, 0.573], ["H", "2i", 0.4841, 0.5794, 0.3519], ["Cl", "2i", 0.0584, 0.2157, 0.9329], ["Cl", "2i", 0.3675, 0.3772, 0.3726]], "relaxed_in": "r²SCAN+rVV10", "starting_structure": "a measured one from the Crystallography Open Database"}, "ground_state": {"method": "r²SCAN+rVV10", "program": "dft", "energy_above_hull_meV_per_atom": 171, "magnetic_order": "none"}, "notes_on_the_results": {"notes": ["By Löwdin's projections, Cl1's p orbital along the axis of Vzz holds 1.69 electrons, and the two across it 1.93 each on average; Cl2's p orbital along the axis of Vzz holds 1.84 electrons, and the two across it 1.93 each on average. These counts move charge from anions to cations, so they compare only between sites with like neighbours, and to about 0.03 electron. In our tests such counts followed large changes of a gradient, but not always those of about 10%.", "Where the asymmetry is near 1, Vzz's sign and axis say little."]}, "run_times": {"this_property": ["r²SCAN+rVV10 single point with electric field gradients (70 atoms, 60 k-points): 81 s on 16 vCPUs (Intel Xeon).", "r²SCAN+rVV10 single point (70 atoms, 60 k-points): 46 s on 16 vCPUs (AMD EPYC).", "Together these used 34 vCPU-minutes."]}}